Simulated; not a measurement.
{"formula": "As2Te3", "space_group": "R-3m", "property": "band gap under pressure", "method": {"name": "r²SCAN+rVV10, from cells of slightly less and more volume with the shape and atoms relaxed, at 0 K", "program": "dft", "known_error": "In our tests of r²SCAN on nine mostly stiff crystals without moments, the gap's dE/d ln V was on average 1.0 eV from the measured one and its dE/dP 7 meV per GPa, though a soft crystal's error per GPa can be many times that."}, "notes": ["Its molecules, chains or layers are only weakly bound to one another, so the modulus, and any slope per GPa, is rough.", "The remaining notes are on the crystal's structure and ground state.", "A real form can lie above another if it is made at high pressure or temperature. DFT can also misrank two forms, as r²SCAN puts rutile above anatase, and hcp Co above bcc.", "The ground state's two gaps alone don't show whether spin–orbit coupling has inverted the bands."], "caution": "Some of these results are doubtful; see the notes after them.", "values": {"gap_slope_with_pressure_meV_per_GPa": -83.3, "gap_slope_with_log_volume_eV": 2.42, "least_direct_gap_slope_with_log_volume_eV": 3.94, "hydrostatic_bulk_modulus_GPa": 29.1}, "measured": ["Measured: bulk modulus 37 GPa (295 K, synchrotron powder XRD in a diamond anvil cell)."], "structure": {"cell": {"a": 4.048, "c": 29.963}, "sites": [["As", "6c", 0, 0, 0.3949], ["Te", "3a", 0, 0, 0], ["Te", "6c", 0, 0, 0.2188]], "relaxed_in": "r²SCAN+rVV10", "starting_structure": "a calculated one from the Materials Project"}, "ground_state": {"method": "r²SCAN+rVV10", "program": "dft", "energy_above_hull_meV_per_atom": 17, "band_gap_eV": 0.3, "band_gap_with_spin_orbit_eV": 0.21, "magnetic_order": "none"}, "notes_on_the_results": {"notes": ["With 1% less and more volume (steps of 0.01 in ln V), and the shape and atoms relaxed, the pressure changes by +0.31 and −0.27 GPa, which is a bulk modulus of 29.1 GPa. Each 1% of volume changes a by 0.12% and c by 0.76%.", "The r²SCAN+rVV10 gap changes by −24 meV when squeezed and by +24 meV when stretched, so dE/d ln V is 2.42 eV and dE/dP is −83.3 meV per GPa.", "The least direct gap changes by −40 meV when squeezed and by +39 meV when stretched, so its dE/d ln V is 3.94 eV and its dE/dP is −135.5 meV per GPa.", "Spin–orbit coupling may invert the bands, and these values, which leave it out, could then be far off.", "The remaining notes are on the crystal's structure and ground state.", "The crystal lies 17 meV per atom above another structure of this formula, a measured one (COD 9017478) in space group C2/m, whose strongest bonds, judged by their lengths, form chains.", "In r²SCAN+rVV10, a gap as narrow as this crystal's is often half the real one, or less."]}, "run_times": {"this_property": ["r²SCAN+rVV10 relaxation in a fixed cell, 5 runs (5 atoms, 338 k-points): from 7 s (1 step) to 18 s (4 steps) on 16 vCPUs, summing to 67 s.", "r²SCAN+rVV10 single point with band energies, 3 runs (5 atoms): from 8 s (200 k-points, bands at 106 k-points) to 8 s (169 k-points, bands at 108 k-points) on 4 vCPUs (AMD EPYC), summing to 24 s.", "Together these used 19 vCPU-minutes."]}}